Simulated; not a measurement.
{"material": "amorphous SiO₂/largely crystalline HfO₂ with an oxide layer of Al, at 10.9×10¹⁴ cations/cm²", "family": "thinner and thicker dipole layers between amorphous silica and largely crystalline hafnia", "design": {"dopant": "Al", "codopant": null, "share": 50, "cations": 12}, "added_cations_1e14_per_cm2": {"Al": 10.88}, "method": "Learned potentials made this structure. NEP89 quenched the two films, and PET-MAD relaxed them, and then, with every mass set to 25 u, melted the middle of the stack at 5000 K, held it at 3200 K for 4.5 ps, cooled it to 1400 K in 9 ps and then to 100 K, and relaxed it. r²SCAN at 500 eV (PAW, Γ point, dipole correction) then relaxed it for up to 12 steps, towards 0.12 eV/Å. Atoms tagged 0 stayed where the potentials put them, and those tagged 2 moved as one body. The undoped stacks' and crystalline oxides' values were calculated beforehand in the DFT code, with the same PAW files. A threshold shift is the vacuum step of a blank, which is the same stack with a layer of HfO₂, less this stack's. The blank's layer has as many cations as this one. What HSE06 adds to the blank is taken from a blank with eight. No cell was tested for whether bonds still join the silica to the hafnia.", "check_against_measurements": "At this dose the method failed its check. With La, Al and Y, mean shifts from the blank were 0.37 V off, where predicting no shift gives 0.29, though the three came out in the measured order. From the stack with no layer, which wasn't the check's zero, they were 0.20 V off. The measured values were interpolated or scaled from other doses, and the other elements and quantities are unchecked at this one. Measured with Al alone, in other stacks: +40 mV for each 10¹⁴/cm² (Suarez-Segovia et al., IEEE Electron Device Letters), and +0.12 V for 0.56 nm of its oxide (Zheng et al., IEEE Transactions on Electron Devices, 2022).", "limits": "There is no silicon channel, gate metal or fixed charge, and the layer was put at the interface by hand. The potentials have no explicit long-range electrostatics. PET-MAD's energies favour large dipoles more than r²SCAN's do, so it probably exaggerates differences between layers. The slab's free faces can set its gap. The melt's height is fixed by an assumed volume for each oxide, which the added thickness mostly repeats.", "note": "This is one small glass. Its step scatters from glass to glass by 0.6 to 1.2 V, depending on the layer, so only the mean of many is a prediction. A state's shares are as the DFT code divides it among the atoms, and another division would give other shares.", "zero_of_the_shifts": "The blank only adds HfO₂ to HfO₂, which should shift nothing, yet its vacuum step lies 0.41 ± 0.05 V from that of the stack with no layer, for an unknown cause. So the zero of these shifts is unsure by about that much, and those from the blank were mostly more negative than the measured ones.", "threshold_shift_of_all_cells_V": {"mean": 0.295, "standard_error": 0.088, "cells": 125, "mean_from_the_stack_with_no_layer": 0.718}, "r2SCAN": {"vacuum_step_hafnia_less_silica_eV": -1.591, "slab_gap_eV": 4.114, "highest_filled_state_shares": {"O": 0.95, "Si": 0.02, "Hf": 0.01, "Al": 0.02}, "lowest_empty_state_shares": {"O": 0.39, "Si": 0.0, "Hf": 0.61, "Al": 0.0}, "threshold_shift_V": -0.433, "largest_force_left_eV_per_angstrom": 0.071, "dopants": {"Al": {"effective_coordination_number": 4.0, "oxygen_bond_angstrom": 1.782, "share_of_its_oxygens_on_Si": 0.52, "share_of_its_oxygens_on_Hf": 0.42}}, "Si_O_Si_bridges": 37, "oxygens_on_one_Si": 22, "O_O_bonds": 0}, "structure_from_the_learned_potentials": {"cell_angstrom": [10.5, 10.5, 29.0], "elements": "O Si Si Si O O O Si O O O O O O O Si O O Si Si O O Si O O Si O O Si O Si O Si O Si O O O Si O O O O O Si Si O O O Si O O O O Si O O Si O O O O O Si O Si O Si Si Si O O O O O Hf O Hf O O Hf Hf Hf Hf Hf O O O Hf O O O O Hf O Hf O O O O O O O O O O O O O Hf O Hf Hf O Hf Hf O O O O Hf Hf O O O Hf O O Hf O Hf Hf Hf O O O Hf O O O O Hf O O O O O O O Al Al O O Al O O Al O O O Al Al Al Al Al O O Al Al O O O Al O", "tags": "111010100110101011000100100011101000011111101111011010101000010100111010111121111111212121222221221212221222122122211111211122211122221122122121111111111111111111111111111111", "positions_angstrom": [[3.209, 2.172, 13.77], [6.577, 10.285, 9.836], [2.373, 0.286, 10.781], [6.634, 8.382, 7.304], [7.054, 5.227, 13.577], [3.826, 2.789, 8.619], [7.77, 0.767, 10.192], [9.465, 2.589, 8.072], [0.504, 2.255, 7.608], [8.275, 7.369, 12.603], [2.155, 7.12, 9.053], [0.215, 10.23, 7.565], [5.328, 0.775, 9.63], [9.564, 5.928, 5.884], [4.369, 9.78, 12.807], [0.152, 10.073, 5.93], [2.046, 4.214, 12.297], [7.67, 3.501, 10.713], [8.408, 1.641, 5.635], [4.251, 2.934, 7.079], [5.741, 6.997, 7.306], [7.91, 9.855, 14.079], [5.97, 5.375, 7.227], [7.142, 5.053, 6.163], [6.587, 5.827, 11.05], [5.689, 0.572, 5.897], [8.088, 7.968, 6.761], [10.138, 7.206, 8.195], [8.481, 2.109, 10.827], [0.108, 5.706, 13.077], [6.442, 4.399, 10.242], [8.391, 1.663, 7.27], [4.448, 2.139, 9.963], [6.766, 9.087, 8.746], [2.854, 0.858, 5.943], [1.548, 0.157, 5.271], [4.211, 0.313, 5.227], [1.239, 0.821, 9.763], [0.616, 7.017, 9.485], [0.388, 8.422, 13.268], [5.2, 3.414, 10.611], [9.358, 9.915, 11.9], [3.355, 1.562, 11.0], [4.683, 4.481, 6.78], [0.319, 9.242, 11.834], [5.119, 8.644, 12.006], [5.865, 7.614, 13.179], [9.576, 2.359, 9.664], [3.076, 2.492, 6.018], [9.434, 5.012, 16.877], [2.287, 6.843, 11.829], [6.43, 4.784, 8.663], [0.325, 8.317, 10.52], [9.149, 4.119, 7.675], [6.934, 6.348, 12.519], [2.651, 0.53, 7.553], [3.074, 9.465, 10.281], [9.586, 7.378, 6.661], [9.504, 0.503, 5.236], [8.792, 3.213, 5.236], [6.974, 1.133, 5.046], [5.876, 1.032, 14.91], [6.045, 9.573, 6.391], [6.754, 2.039, 15.84], [5.433, 1.809, 6.934], [8.686, 4.574, 6.181], [1.466, 10.367, 12.076], [3.036, 3.812, 13.553], [1.248, 5.6, 11.913], [1.196, 0.878, 8.187], [8.8, 1.886, 12.381], [10.424, 8.464, 5.764], [6.391, 6.769, 18.884], [1.329, 2.658, 20.328], [9.821, 1.465, 18.711], [9.958, 6.517, 19.717], [10.085, 1.234, 22.139], [3.218, 3.198, 19.704], [3.225, 8.752, 18.281], [8.389, 7.737, 20.357], [6.716, 1.309, 19.337], [6.515, 4.864, 20.028], [9.933, 3.304, 19.698], [6.612, 8.623, 19.844], [6.585, 5.014, 23.527], [0.496, 4.918, 19.19], [4.836, 8.966, 23.892], [4.195, 5.081, 19.78], [4.836, 7.598, 22.421], [8.08, 2.448, 20.319], [3.081, 3.763, 21.941], [6.585, 6.481, 22.132], [10.088, 3.763, 21.944], [10.084, 5.012, 23.53], [3.083, 1.234, 22.136], [9.924, 1.553, 16.661], [4.832, 3.716, 23.892], [1.338, 8.962, 23.893], [8.291, 5.198, 15.778], [10.084, 6.482, 22.137], [5.102, 2.552, 20.245], [1.337, 3.715, 23.904], [1.334, 0.905, 23.954], [8.335, 0.908, 23.953], [6.126, 3.486, 15.66], [8.331, 6.16, 23.951], [6.592, 3.761, 21.944], [4.836, 0.906, 23.946], [4.62, 7.9, 20.338], [4.836, 2.347, 22.42], [6.592, 9.01, 21.938], [4.102, 0.555, 14.365], [1.334, 7.597, 22.418], [1.334, 6.159, 23.951], [8.336, 7.599, 22.419], [10.185, 9.951, 18.819], [6.567, 4.268, 18.225], [2.874, 3.392, 17.739], [0.439, 5.482, 16.396], [1.456, 7.145, 20.326], [10.085, 10.259, 23.524], [3.215, 9.965, 19.91], [3.144, 1.212, 18.906], [9.055, 10.055, 16.851], [3.087, 6.483, 22.137], [6.587, 10.262, 23.523], [10.087, 9.011, 21.937], [8.511, 5.021, 20.208], [6.855, 5.87, 17.07], [7.926, 10.124, 19.36], [1.334, 2.35, 22.428], [8.337, 2.351, 22.425], [3.084, 10.258, 23.523], [8.34, 3.717, 23.902], [9.543, 7.921, 15.21], [1.255, 10.026, 19.997], [3.084, 5.011, 23.528], [6.589, 1.233, 22.133], [5.371, 10.311, 19.703], [4.837, 6.159, 23.954], [8.338, 8.965, 23.894], [3.164, 6.741, 19.371], [3.084, 9.01, 21.936], [3.199, 0.512, 16.191], [8.848, 6.138, 17.913], [4.518, 4.375, 13.266], [1.101, 2.607, 16.336], [0.982, 0.241, 17.367], [8.318, 1.884, 15.245], [5.462, 7.712, 15.093], [0.334, 9.206, 14.921], [4.683, 7.641, 10.893], [5.357, 6.036, 15.596], [1.061, 7.105, 17.009], [0.092, 7.944, 18.242], [4.25, 8.896, 15.362], [1.919, 4.3, 16.509], [2.517, 6.239, 17.54], [6.872, 8.006, 16.118], [10.397, 0.389, 14.683], [5.673, 4.647, 14.484], [2.283, 1.578, 17.326], [8.932, 0.915, 13.811], [7.951, 9.149, 12.468], [2.998, 7.709, 10.45], [2.582, 4.485, 14.946], [6.791, 1.551, 17.386], [8.217, 9.029, 15.733], [3.033, 9.268, 16.597], [1.582, 8.441, 15.916], [6.527, 9.405, 11.369], [9.425, 3.521, 17.513], [9.769, 7.03, 13.665], [0.417, 5.688, 10.45]]}, "structure_after_r2SCAN": {"cell_angstrom": [10.5, 10.5, 29.0], "elements": "O Si Si Si O O O Si O O O O O O O Si O O Si Si O O Si O O Si O O Si O Si O Si O Si O O O Si O O O O O Si Si O O O Si O O O O Si O O Si O O O O O Si O Si O Si Si Si O O O O O Hf O Hf O O Hf Hf Hf Hf Hf O O O Hf O O O O Hf O Hf O O O O O O O O O O O O O Hf O Hf Hf O Hf Hf O O O O Hf Hf O O O Hf O O Hf O Hf Hf Hf O O O Hf O O O O Hf O O O O O O O Al Al O O Al O O Al O O O Al Al Al Al Al O O Al Al O O O Al O", "tags": "111010100110101011000100100011101000011111101111011010101000010100111010111121111111212121222221221212221222122122211111211122211122221122122121111111111111111111111111111111", "positions_angstrom": [[2.976, 2.044, 13.696], [6.532, 10.284, 9.813], [2.337, 0.246, 10.768], [6.634, 8.382, 7.304], [6.871, 5.135, 13.474], [3.826, 2.789, 8.619], [7.676, 0.815, 10.173], [9.465, 2.589, 8.072], [0.504, 2.255, 7.608], [8.194, 7.297, 12.564], [2.142, 7.037, 9.02], [0.215, 10.23, 7.565], [5.249, 0.706, 9.573], [9.564, 5.928, 5.884], [4.271, 9.715, 12.695], [0.152, 10.073, 5.93], [1.896, 4.092, 12.198], [7.719, 3.559, 10.701], [8.408, 1.641, 5.635], [4.251, 2.934, 7.079], [5.741, 6.997, 7.306], [7.81, 9.788, 13.989], [5.97, 5.375, 7.227], [7.142, 5.053, 6.163], [6.517, 5.824, 10.988], [5.689, 0.572, 5.897], [8.088, 7.968, 6.761], [10.138, 7.206, 8.195], [8.448, 2.122, 10.802], [0.044, 5.662, 13.005], [6.438, 4.376, 10.224], [8.391, 1.663, 7.27], [4.428, 2.095, 9.946], [6.766, 9.087, 8.746], [2.854, 0.858, 5.943], [1.548, 0.157, 5.271], [4.211, 0.313, 5.227], [1.22, 0.825, 9.761], [0.607, 6.965, 9.46], [0.286, 8.39, 13.232], [5.258, 3.318, 10.596], [9.289, 9.85, 11.789], [3.342, 1.51, 10.988], [4.683, 4.481, 6.78], [0.265, 9.203, 11.796], [5.064, 8.606, 11.911], [5.774, 7.566, 13.096], [9.564, 2.328, 9.656], [3.076, 2.492, 6.018], [9.253, 4.912, 16.731], [2.264, 6.738, 11.778], [6.43, 4.784, 8.663], [0.329, 8.255, 10.504], [9.149, 4.119, 7.675], [6.84, 6.303, 12.468], [2.651, 0.53, 7.553], [2.987, 9.411, 10.238], [9.586, 7.378, 6.661], [9.504, 0.503, 5.236], [8.792, 3.213, 5.236], [6.974, 1.133, 5.046], [5.684, 0.989, 14.737], [6.045, 9.573, 6.391], [6.561, 1.953, 15.714], [5.433, 1.809, 6.934], [8.686, 4.574, 6.181], [1.419, 10.32, 12.057], [2.856, 3.679, 13.467], [1.183, 5.525, 11.847], [1.196, 0.878, 8.187], [8.745, 1.85, 12.346], [10.424, 8.464, 5.764], [6.178, 6.618, 18.723], [1.118, 2.532, 20.175], [9.607, 1.345, 18.588], [9.748, 6.386, 19.565], [9.873, 1.086, 21.983], [3.024, 3.052, 19.569], [3.047, 8.603, 18.146], [8.176, 7.598, 20.204], [6.501, 1.167, 19.188], [6.318, 4.729, 19.89], [9.721, 3.18, 19.554], [6.408, 8.484, 19.68], [6.373, 4.865, 23.372], [0.28, 4.793, 19.018], [4.624, 8.817, 23.736], [3.99, 4.939, 19.643], [4.624, 7.449, 22.266], [7.856, 2.311, 20.17], [2.869, 3.615, 21.786], [6.373, 6.333, 21.977], [9.876, 3.614, 21.789], [9.872, 4.864, 23.375], [2.871, 1.085, 21.981], [9.755, 1.485, 16.554], [4.62, 3.568, 23.737], [1.126, 8.814, 23.738], [8.119, 5.107, 15.627], [9.872, 6.333, 21.982], [4.896, 2.399, 20.105], [1.125, 3.567, 23.749], [1.122, 0.756, 23.798], [8.123, 0.76, 23.797], [5.966, 3.423, 15.563], [8.119, 6.012, 23.796], [6.38, 3.612, 21.789], [4.624, 0.758, 23.79], [4.421, 7.746, 20.192], [4.623, 2.199, 22.265], [6.38, 8.862, 21.783], [3.911, 0.448, 14.257], [1.122, 7.448, 22.263], [1.122, 6.01, 23.796], [8.124, 7.451, 22.264], [9.985, 9.825, 18.674], [6.391, 4.112, 18.102], [2.749, 3.273, 17.612], [0.249, 5.388, 16.255], [1.262, 6.996, 20.172], [9.873, 10.111, 23.369], [3.008, 9.831, 19.772], [2.94, 1.072, 18.781], [8.894, 9.956, 16.721], [2.875, 6.334, 21.981], [6.375, 10.114, 23.368], [9.875, 8.863, 21.782], [8.31, 4.884, 20.068], [6.657, 5.7, 16.926], [7.714, 9.989, 19.206], [1.122, 2.201, 22.272], [8.125, 2.203, 22.27], [2.872, 10.11, 23.368], [8.128, 3.568, 23.747], [9.404, 7.848, 15.132], [1.054, 9.88, 19.854], [2.872, 4.863, 23.373], [6.376, 1.085, 21.978], [5.167, 10.167, 19.566], [4.625, 6.01, 23.799], [8.126, 8.817, 23.739], [2.976, 6.601, 19.232], [2.872, 8.862, 21.781], [3.037, 0.393, 16.09], [8.64, 6.013, 17.779], [4.348, 4.194, 13.148], [0.93, 2.546, 16.272], [0.791, 0.148, 17.241], [8.133, 1.8, 15.16], [5.303, 7.614, 14.974], [0.18, 9.169, 14.898], [4.651, 7.614, 10.784], [5.162, 5.942, 15.453], [0.881, 6.993, 16.873], [-0.099, 7.816, 18.098], [4.093, 8.797, 15.236], [1.779, 4.246, 16.434], [2.313, 6.066, 17.401], [6.703, 7.904, 15.997], [10.266, 0.347, 14.606], [5.482, 4.545, 14.352], [2.111, 1.473, 17.196], [8.804, 0.862, 13.75], [7.904, 9.078, 12.391], [2.953, 7.654, 10.412], [2.422, 4.381, 14.849], [6.548, 1.41, 17.238], [8.049, 8.924, 15.627], [2.89, 9.152, 16.477], [1.436, 8.342, 15.825], [6.478, 9.38, 11.322], [9.21, 3.421, 17.371], [9.699, 6.969, 13.603], [0.366, 5.628, 10.387]]}, "run_times": ["melt and quench of 2 cells with the learned potential PET-MAD, 64 runs (174 atoms): 3,056 to 6,190 s each on 4 vCPUs (AMD EPYC).", "r²SCAN relaxation, 128 runs (174 atoms): 103 to 1,002 s each on 16 vCPUs (AMD EPYC, Intel Xeon).", "HSE06 single point, 4 runs (174 atoms): 357 to 930 s each on 16 vCPUs (AMD EPYC, Intel Xeon)."]}